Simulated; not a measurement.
{"formula": "Ag", "space_group": "Fm-3m", "property": "dilute substitutional solute", "of": {"solute": "Pd"}, "method": {"name": "r²SCAN supercell, relaxed in a fixed cell and corrected for its strain", "program": "dft", "known_error": "In pure non-magnetic metals, plain r²SCAN missed 22 measured heats of solution by 0.13 eV on average and up to 0.5, 32 changes of volume by 0.6 Å³ and up to 3.8, with transition metals' the worst, and 18 bindings with a vacancy by 0.07 eV and up to 0.2, and all three heats at saturation were 0.3 to 0.7 eV too high."}, "notes": ["One atom of Pd took the place of one of Ag in a supercell of 48 atoms that repeats every 10.1 Å, and the atoms were relaxed in the fixed cell.", "No site between the atoms was calculated. Each relaxation kept its starting symmetry, so a lower form with less would have been missed. Zero-point motion and the entropy of vibrations are left out."], "structure": {"cell": {"a": 4.105}, "sites": [["Ag", "4a", 0, 0, 0]], "relaxed_in": "r²SCAN", "starting_structure": "a measured one from the Crystallography Open Database"}, "values": {"replaces": "Ag", "heat_of_solution_from_its_element_eV": -0.29, "heat_of_solution_at_saturation_eV": 0.02, "change_of_volume_Å3_per_solute_atom": -3.0, "strongest_binding_with_a_neighbouring_vacancy_eV": -0.06}, "ground_state": {"method": "r²SCAN", "program": "dft", "energy_above_hull_meV_per_atom": 0, "magnetic_order": "none"}, "notes_on_the_results": {"notes": ["Its heat of solution is −0.29 eV, counted from fcc Pd (space group Fm-3m, ferromagnetic in r²SCAN, unlike the real metal; the moments lower it by about 10 meV per atom), so dissolving it gives off heat. At saturation the heat is 0.02 eV, with a chemical potential, counted from the element at 0 K, of −0.31 eV for Pd, in equilibrium with solid PdAg₇ from Alexandria. That heat depends on how stable solid PdAg₇ really is, for which only a predicted structure was used. With little or no cost even then, it may dissolve far beyond the dilute limit, or form a compound that isn't listed.", "Relaxing moves the nearest atoms: 12 Ag by 0.02 Å inwards on average. By the cell's stress and the host's bulk modulus, each atom of Pd would shrink the crystal by 3.0 Å³, or 17% of a mean atom's volume. The Pd has next to no moment.", "Its binding energy with a vacancy of Ag at 2.90 Å is −0.06 eV, so they repel. There the Pd moves 0.02 Å away from the empty site. That is counted from the solute and the vacancy in cells of their own, with every cell corrected for its strain."]}, "run_times": {"this_property": ["Choice of a supercell: 3 s on 16 vCPUs (AMD EPYC).", "r²SCAN single point, 3 runs (1 atom, 8,640 k-points): 38 to 40 s each on 4 vCPUs (AMD EPYC), summing to 2.0 min.", "r²SCAN single point, 7 runs: from 77 s (47 atoms, 3×3×3 k-mesh, spin-polarised) to 5.1 min (47 atoms, 180 k-points) on 16 vCPUs (AMD EPYC), summing to 18 min.", "r²SCAN relaxation in a fixed cell, 6 runs (3×3×3 k-mesh): from 33 s (48 atoms, 3 steps) to 1.7 min (47 atoms, 4 steps) on 16 vCPUs (AMD EPYC), summing to 5.8 min.", "Together these used 6.4 vCPU-hours.", "Its runs, timed or not, include those on the perfect crystal, but not any shared ones behind its elements' energies and its competing phases."]}}